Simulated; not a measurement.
{"formula": "C14H10N4O6", "space_group": "P2_1/c", "property": "relaxed structure and formation energy", "method": {"name": "r²SCAN+rVV10", "program": "dft", "known_error": "On molecular and organic crystals with hydrogen in our tests, none with a Hubbard U, it put 14 formation energies 0.1 eV per atom below their measured enthalpies, and made volumes 5% too small, on average. Its competing phases and elements may have used any of our builds. Put on one zero, their energies agreed within 0.13 meV per atom in nine of ten, but about one magnetic run in fifty ended in another state."}, "notes": ["The hull is built from a list of measured and predicted phases of these elements, in the same method. Most of those were relaxed by a learned potential and then loosely by DFT, which in a few left the potential's cell as it was.", "The formation energy leaves out zero-point energy, which matters with so much hydrogen, and in our tests those of compounds rich in N–H bonds lay 0.06 to 0.19 eV per atom below their measured enthalpies.", "The cohesive energy is relative to free atoms, and not to free molecules.", "An organic compound can lie far above the hull and still keep, since its bonds change only over high barriers.", "The groups are judged by their atoms' distances, and leave out bonds to metals.", "A label such as C1 counts that element's sites, in the structure's order.", "The formation energy is relative to graphite, H₂ molecules, O₂ molecules and N₂ molecules.", "Our list of phases has no other structure of this formula, so none was compared."], "caution": "Some of these results are doubtful; see the notes after them.", "values": {"formation_energy_eV_per_atom": -0.158, "energy_above_hull_meV_per_atom": 412, "cohesive_energy_eV_per_atom": 5.09, "band_gap_eV": 1.92, "gap_is_direct": false, "least_direct_gap_eV": 2.07, "density_g_per_cm3": 1.68, "volume_Å3_per_atom": 9.6, "magnetic_order": "none", "covalent_groups_of_non_metals_per_formula_unit": {"C14H10N4O6": 1}, "dimensions_of_bonding": 0, "is_polar": false, "nearest_neighbours_Å": {"H–N": 1.02, "C–H": 1.08, "O–N": 1.22, "C–O": 1.24, "C–C": 1.38}, "neighbours": {"C1, C4, C5 and C7": "1 H at 1.08 Å and 2 C at 1.38 to 1.40 Å (C–C–C 118 to 121°)", "C2": "1 O at 1.24 Å, 1 N at 1.34 Å and 1 C at 1.48 Å", "C3": "3 C (2 at 1.40 and 1 at 1.48 Å)", "C6": "2 C at 1.39 Å and 1 N at 1.46 Å", "H1, H2, H4 and H5": "1 C at 1.08 Å", "H3": "1 N at 1.02 Å, facing 1 O at 1.87 Å (N–H···O 160°)", "O1 and O3": "1 N at 1.22 to 1.23 Å", "O2": "1 C at 1.24 Å", "N1": "1 H at 1.02 Å, 1 C at 1.34 Å and 1 N at 1.37 Å (C–N–N 118°)", "N2": "2 O at 1.22 and 1.23 Å (124° apart) and 1 C at 1.46 Å"}, "lowest_mixture_of_other_formulas": [{"formula": "NH4HCO3", "space_group": "Pccn", "share_of_atoms": 0.588, "formation_energy_eV_per_atom": -0.965, "structure_is_from": "the Materials Project"}, {"formula": "C", "share_of_atoms": 0.353}, {"formula": "N2", "space_group": "P4_2/mnm", "share_of_atoms": 0.059, "formation_energy_eV_per_atom": -0.047, "structure_is_from": "the Materials Project"}], "energy_above_that_mixture_meV_per_atom": 412}, "structure": {"cell": {"a": 4.772, "b": 9.325, "c": 14.889, "beta": 99.83}, "sites": [["C", "4e", 0.0177, 0, 0.2213], ["C", "4e", 0.0787, 0.0159, 0.3884], ["C", "4e", 0.0798, 0.5565, 0.2027], ["C", "4e", 0.1131, 0.536, 0.3659], ["C", "4e", 0.3099, 0.6514, 0.2142], ["C", "4e", 0.3415, 0.6303, 0.3755], ["C", "4e", 0.4423, 0.6887, 0.3013], ["H", "4e", 0.0408, 0.4915, 0.4249], ["H", "4e", 0.1981, 0.5718, 0.7317], ["H", "4e", 0.2866, 0.5202, 0.0505], ["H", "4e", 0.3813, 0.6992, 0.1558], ["H", "4e", 0.3824, 0.2363, 0.6875], ["O", "4e", 0.2868, 0.2283, 0.0239], ["O", "4e", 0.3328, 0.5186, 0.9003], ["O", "4e", 0.3583, 0.6404, 0.5311], ["N", "4e", 0.0691, 0.5188, 0.0424], ["N", "4e", 0.4809, 0.6695, 0.467]], "relaxed_in": "r²SCAN+rVV10", "before_relaxation": {"source": "a measured one from the Crystallography Open Database", "space_group": "P2_1/c", "cell": {"a": 4.795, "b": 9.875, "c": 14.926, "beta": 99.45}, "sites": [["C", "4e", 0.0061, 0.0022, 0.2224], ["C", "4e", 0.0788, 0.0176, 0.389], ["C", "4e", 0.0789, 0.561, 0.2006], ["C", "4e", 0.116, 0.5399, 0.3629], ["C", "4e", 0.2996, 0.654, 0.2132], ["C", "4e", 0.335, 0.6304, 0.3728], ["C", "4e", 0.4188, 0.6918, 0.297], ["H", "4e", 0.0514, 0.5047, 0.4135], ["H", "4e", 0.1474, 0.5633, 0.7297], ["H", "4e", 0.2453, 0.5419, 0.0502], ["H", "4e", 0.3651, 0.6903, 0.163], ["H", "4e", 0.443, 0.2413, 0.6952], ["O", "4e", 0.3054, 0.2315, 0.027], ["O", "4e", 0.3299, 0.5146, 0.9016], ["O", "4e", 0.3494, 0.6386, 0.5278], ["N", "4e", 0.07, 0.5187, 0.042], ["N", "4e", 0.4659, 0.6715, 0.4642]]}}, "measured": ["Measured at an unlisted temperature: a = 4.795 Å, b = 9.875 Å, c = 14.926 Å and β = 99.45° (Jiang et al., Acta Crystallographica E, 2009; COD 2223243). The relaxed volume is 6.4% smaller. In the measured cell, the relaxed fractional coordinates put every atom but H within 0.13 Å of its measured place, and every H within 0.30 Å. A measured place of H is often rough, above all where it was found with X-rays, which hardly see H and put it too near the atom that it is bonded to."], "notes_on_the_results": {"notes": ["DFT reaches this structure both by itself and after a learned potential has taken the relaxation's first steps. No distortion of lower symmetry was looked for, except any that an order of spins or orbitals brings, so the crystal may be unstable against one.", "Its volume ends 6% smaller than in the measured structure from which it began. The calculation leaves out thermal and zero-point expansion.", "The strongest bonds, judged by their lengths, form separate C₁₄H₁₀O₆N₄ groups, and the shortest contact between those is H–O at 1.87 Å. Between atoms other than H it is O–N at 2.86 Å.", "No moments survive from a start with parallel spins.", "The band gap is indirect, from Γ to the zone-boundary point k = (0.5, 0, −0.5). The least direct gap lies at a point near k = (0.43, 0, −0.43). Here k is in the reciprocal axes of the conventional cell.", "In our tests on crystals of molecules, so narrow a gap in r²SCAN+rVV10 was typically 25 to 40% narrower than HSE06's, which may itself be too narrow."]}, "run_times": {"relaxation_and_ground_state": ["The learned potential PET-MAD, first guess at the structure, which DFT may not use (68 atoms): 33 s on 4 vCPUs (AMD EPYC).", "r²SCAN+rVV10 single point, 2 runs (68 atoms, 16 k-points, spin-polarised): 12 to 18 s each on 16 vCPUs.", "r²SCAN+rVV10 relaxation, 4 runs (68 atoms): from 14 s (8 k-points, 10 steps) to 29 s (72 k-points, 2 steps) on 16 vCPUs (AMD EPYC), summing to 85 s.", "r²SCAN+rVV10 single point with band energies, 3 runs (68 atoms, 16 k-points): from 13 s (bands at 10 k-points) to 31 s (bands at 55 k-points) on 16 vCPUs, summing to 59 s.", "Together these used 49 vCPU-minutes."]}}